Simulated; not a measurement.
{"formula": "RaPb2BrF5", "space_group": "P4/nmm", "property": "band gap", "method": {"name": "HSE06, without phonons or spin–orbit coupling, but for the values that name the coupling", "program": "dft", "known_error": "In our tests on ten halides of Tl or Pb, HSE06 without spin–orbit coupling missed the measured gap by 0.3 eV on average, either way."}, "notes": ["The change that spin–orbit coupling makes to the gap is from HSE06 made self-consistent with it.", "In our tests on five halides of Tl or Pb, HSE06's gap with the coupling was 0.4 to 1.0 eV narrower than the measured one.", "The remaining notes are on the crystal's structure and ground state.", "Nearly all the compounds of Ra from which the hull is built are copies of like elements' compounds, so a missing competing phase is likelier than usual."], "values": {"band_gap_eV": 4.24, "gap_type": "indirect", "valence_top_at": "A", "conduction_bottom_at": "Γ", "least_direct_gap_eV": 4.42, "least_direct_gap_at": "Γ", "band_gap_with_spin_orbit_eV": 3.91, "least_direct_gap_with_spin_orbit_eV": 4.08}, "structure": {"origin_choice": 2, "cell": {"a": 5.995, "c": 9.881}, "sites": [["Ra", "2a", 0.75, 0.25, 0], ["Pb", "2c", 0.25, 0.25, 0.2779], ["Pb", "2c", 0.25, 0.25, 0.6758], ["Br", "2b", 0.75, 0.25, 0.5], ["F", "2c", 0.25, 0.25, 0.0431], ["F", "8j", 0.0159, 0.0159, 0.8073]], "relaxed_in": "r²SCAN", "starting_structure": "a guess, made by putting other elements into another crystal's structure, with its cell estimated from like compounds, by learned potentials and a fit to DFT's volumes"}, "ground_state": {"method": "r²SCAN", "program": "dft", "energy_above_hull_meV_per_atom": 0, "band_gap_eV": 3.72, "band_gap_with_spin_orbit_eV": 3.37, "magnetic_order": "none"}, "run_times": {"this_property": ["HSE06 single point with band energies, 2 runs (18 atoms, 18 k-points): 19 s (bands at 4 k-points) and 21 s (bands at 1 k-point) on 32 vCPUs (Intel Xeon).", "HSE06+SOC single point with band energies (18 atoms, 18 k-points, bands at 1 k-point): 10 min on 32 vCPUs (Intel Xeon).", "Together these used 5.8 vCPU-hours."]}}